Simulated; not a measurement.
{"formula": "Rh2MnGe", "space_group": "Fm-3m", "property": "relaxed structure and formation energy", "method": {"name": "r²SCAN", "program": "dft", "known_error": "On magnetic metals in our tests, it missed measured formation enthalpies by 0.08 eV per atom and volumes by 2% on average."}, "notes": ["A learned potential took the relaxation's first steps, and DFT finished it. No distortion of lower symmetry was looked for, except any that an order of spins or orbitals brings, so the crystal may be unstable against one.", "The hull is built from a list of measured and predicted phases of these elements, in the same method. Most of those were relaxed by a learned potential and then loosely by DFT, which in a few left the potential's cell as it was.", "In our tests the cohesive energies of 22 transition metals missed by 0.4 eV per atom on average, and a compound carries its elements' errors in proportion.", "The states at the Fermi level are averaged over about 0.1 eV.", "The formation energy is relative to fcc Rh, antiferromagnetic δ-Mn (lower in r²SCAN than its usual form) and diamond Ge.", "Our list of phases has no other structure of this formula, so none was compared.", "r²SCAN can give a metal moments that are too large, or that the real one lacks, and can choose the wrong order."], "values": {"formation_energy_eV_per_atom": -0.586, "energy_above_hull_meV_per_atom": 0, "cohesive_energy_eV_per_atom": 5.08, "band_gap_eV": 0.0, "states_at_fermi_level_per_eV_per_atom": 0.28, "unenhanced_sommerfeld_coefficient_mJ_per_K2_per_mol_of_atoms": 0.65, "density_g_per_cm3": 10.07, "volume_Å3_per_atom": 13.75, "magnetic_order": "ferromagnetic", "kind_of_order_is_decided_in_this_method": true, "net_moment_μB_per_formula_unit": 5.01, "dimensions_of_bonding": 3, "is_polar": false, "nearest_neighbours_Å": {"Rh–Ge": 2.61, "Rh–Mn": 2.61}, "neighbours": {"Rh": "4 Mn at 2.61 Å, 4 Ge at 2.61 Å and 6 Rh at 3.02 Å", "Mn": "8 Rh at 2.61 Å and 6 Ge at 3.02 Å", "Ge": "8 Rh at 2.61 Å and 6 Mn at 3.02 Å"}, "lowest_mixture_of_other_formulas": [{"formula": "Mn2Rh3Ge", "space_group": "P-3m1", "share_of_atoms": 0.75, "formation_energy_eV_per_atom": -0.575, "structure_is_by_analogy": true}, {"formula": "RhGe", "space_group": "Pnma", "share_of_atoms": 0.25, "formation_energy_eV_per_atom": -0.558, "structure_is_from": "the Materials Project"}], "energy_above_that_mixture_meV_per_atom": -15}, "measured": ["The measured magnetic order is ferromagnetic (quoted by Benichou et al., Revista Mexicana de Física, 2022).", "The measured net moment is 4.62 μB per formula unit (quoted by Kurtulus et al., arXiv:cond-mat/0406588, 2004).", "A real order can be non-collinear, or repeat over a longer distance than any of the few arrangements that are calculated.", "A measured moment includes the orbital part, which a calculation without spin–orbit coupling leaves out.", "Measured: saturation moment per atom 1.07 μB (L2_1).", "Measured: saturation moment per atom 1.07 μB (L21, spontaneous magnetisation at 4.2 or 5 K).", "Measured: saturation moment per atom 1.16 μB (L2_1 Heusler)."], "structure": {"cell": {"a": 6.036}, "sites": [["Rh", "8c", 0.25, 0.25, 0.25], ["Mn", "4a", 0, 0, 0], ["Ge", "4b", 0.5, 0.5, 0.5]], "relaxed_in": "r²SCAN", "before_relaxation": {"source": "a calculated one from the Materials Project", "space_group": "Fm-3m", "cell": {"a": 6.041}, "sites": [["Rh", "8c", 0.25, 0.25, 0.25], ["Mn", "4a", 0, 0, 0], ["Ge", "4b", 0.5, 0.5, 0.5]]}}, "notes_on_the_results": {"notes": ["The relaxed crystal is itself among the listed phases, one from the Materials Project, and the Materials Project or the COD lists a sample in its space group."]}, "run_times": {"relaxation_and_ground_state": ["r²SCAN single point, 7 runs (spin-polarised): from 3 s (4 atoms, 6×6×6 k-mesh) to 45 s (8 atoms, 810 k-points) on 4 vCPUs, summing to 2.2 min.", "r²SCAN single point, 2 runs (16 atoms, 256 k-points, spin-polarised, light settings): 7 to 12 s each on 16 vCPUs (AMD EPYC).", "r²SCAN relaxation (4 atoms, 9×9×9 k-mesh, spin-polarised, 4 steps): 16 s on 4 vCPUs (AMD EPYC).", "r²SCAN relaxation, 3 runs (spin-polarised): from 11 s (8 atoms, 384 k-points, 4 steps) to 45 s (8 atoms, 360 k-points, 10 steps) on 16 vCPUs (AMD EPYC), summing to 72 s.", "r²SCAN single point with band energies (4 atoms, 16×16×16 k-mesh, bands at 132 k-points, spin-polarised): 47 s on 4 vCPUs (Intel Xeon).", "Together these used 37 vCPU-minutes."]}}